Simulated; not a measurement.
{"formula": "Cs2PuO2Br4", "space_group": "P2_1/c", "property": "refractive index and optical absorption", "method": {"name": "r²SCAN+rVV10 by independent particles, moved to HSE06's gap, without excitons, local fields, phonons or spin–orbit coupling", "program": "dft", "known_error": "We have no test on magnets, and in our tests on 54 other crystals with direct gaps over 1.2 eV, it missed the refractive index measured below the gap by 3% on average."}, "notes": ["In a magnet one shift for all transitions is crude, and those within an ion's own shell, which colour many such crystals, are missing. With Pu, spin–orbit coupling could lower the edge by anything from almost nothing to about 1.2 eV, and no value from this spectrum is corrected for that. If p, d or f levels of Pu form a band edge, spin–orbit coupling mixes them, which can brighten a weak or forbidden transition, though not one that parity forbids, and can shrink the spread between polarisations. r²SCAN+rVV10 misplaces the f levels of Pu, so the transitions from or to them are unreliable.", "Spin–orbit coupling, which is left out, splits a partly filled f shell, and may change the gap and this spectrum markedly.", "The onsets share the error of HSE06's gap. We have no test on such magnets, and in our tests on four magnetic dioxides of actinides HSE06 missed the measured gap by 0.3 eV on average.", "Coordinates of k are in the reciprocal axes of the conventional cell.", "The remaining notes are on the crystal's structure and ground state.", "A partly filled 5f shell has several states in r²SCAN, and a calculation can end in one that is up to 0.1 eV per atom above the lowest, with another gap and another ranking of the magnetic orders.", "r²SCAN puts the filled 5f levels of plutonium too high and the empty ones too low, so the real gap may be much wider than r²SCAN's, as it was by 1.5 to 2 eV in our tests of three dioxides.", "r²SCAN+rVV10 can choose the wrong magnetic order, or give one to a crystal that really has none."], "caution": "The crystal's structure or ground state is in some doubt; see the notes after the results.", "values": {"refractive_index_at_long_wavelengths": 1.85, "electronic_permittivity": 3.42, "refractive_index_at_589_nm": 2.01, "refractive_index_at_589_nm_by_polarisation": {"at 12° from a": 1.91, "along b": 2.03, "at 26° from c": 2.08}, "birefringence_at_long_wavelengths": 0.052, "birefringence_at_589_nm": 0.167, "abbe_number": null, "onset_of_direct_absorption_at_1_per_μm_eV": 2.22, "onset_above_band_gap_eV": 0.07, "onset_of_direct_absorption_at_10_per_μm_eV": 2.83, "direct_absorption_at_589_nm_per_μm": 0, "efficiency_of_an_ideal_solar_cell_0.5_μm_thick_by_direct_absorption_percent": 17.4}, "structure": {"cell": {"a": 6.307, "b": 9.667, "c": 9.916, "beta": 104.5}, "sites": [["Cs", "4e", 0.3213, 0.1153, 0.6597], ["Pu", "2a", 0, 0, 0], ["O", "4e", 0.2063, 0.1021, 0.9627], ["Br", "4e", 0.1588, 0.0622, 0.2841], ["Br", "4e", 0.2619, 0.7389, 0.5285]], "relaxed_in": "r²SCAN+rVV10", "starting_structure": "a guess, made by putting other elements into another crystal's structure, and relaxing or resizing it with learned potentials"}, "ground_state": {"method": "r²SCAN+rVV10", "program": "dft", "energy_above_hull_meV_per_atom": 65, "magnetic_order": "ferromagnetic", "kind_of_order_is_decided_in_this_method": false}, "notes_on_the_results": {"notes": ["Every transition is moved up by 0.96 eV, which makes the least direct gap 2.17 eV, as in HSE06. That is also its band gap, to within 0.02 eV.", "The transition across r²SCAN+rVV10's least direct gap, at a point near k = (0.16, 0, 0.11), is forbidden or nearly so: its Kane energy 2|p|²/m is under 0.01 eV. No transition at that point up to 3.0 eV higher has a mean Kane energy of 1 eV.", "Some polarisation reaches 1 per μm at 2.19 eV, and at 2.43 eV all of them do, a spread of 0.24 eV. The first polarisation lies at 5° from c and the last at 10° from a, 70° apart.", "Up to 9 eV, the mean ε₂, smoothed by 0.1 eV, has 6 peaks, of which the lowest in energy and the most prominent are 1.3 at 2.9 eV, 1.1 at 4.0 eV, 3.6 at 7.3 eV and 3.8 at 8.3 eV.", "The mean index rises by 0.1272 from 656 to 486 nm, for an Abbe number of 7.9, which doesn't count, since the crystal absorbs at or near those wavelengths.", "Sunlight (AM1.5G) offers 11.4 mA/cm² above the band gap of 2.16 eV, of which a film 500 nm thick on a mirror, with no reflection at its front, absorbs 10.2. With only the radiative loss of a perfect absorber with that gap, a film's efficiency would be 17.4%.", "The remaining notes are on the crystal's structure and ground state.", "The ground state's moments on plutonium are the spins alone, without the orbital moments that spin–orbit coupling brings. The real moments on plutonium, and their order, may be quite different, or they may vanish.", "The magnetic order is undecided, since the lowest states are too close to rank with confidence."]}, "run_times": {"this_property": ["HSE06 single point with band energies, 2 runs (18 atoms, 16 k-points, bands at 6 k-points, spin-polarised): 18 to 19 min each on 32 vCPUs (Intel Xeon).", "PBEsol+U single point, 2 runs (18 atoms, 6 k-points, spin-polarised): 17 to 45 s each on 4 vCPUs (Intel Xeon).", "PBEsol+U single point (18 atoms, 6 k-points, spin-polarised): 60 s on 16 vCPUs (Intel Xeon).", "PBEsol+U search for the lowest filling of the orbitals (18 atoms, 6 k-points, spin-polarised, light settings): 4.2 min on 4 vCPUs (Intel Xeon).", "r²SCAN+rVV10 single point with independent-particle optics, 2 runs (18 atoms, 72 k-points, spin-polarised): 4.9 min (1 k-point for the optics, 54 empty bands) and 40 min (125 empty bands, k·p interpolation between the k-points) on 16 vCPUs (Intel Xeon).", "Together these used 32 vCPU-hours."]}}